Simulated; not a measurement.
{"formula": "SrRuF5", "space_group": "C2/c", "property": "effective masses", "method": {"name": "r²SCAN without spin–orbit coupling or phonons, as the bare bands' conductivity masses, averaged over each edge's carriers at 300 K", "program": "The DFT code and BoltzTraP2 26.3.1", "known_error": "We have no test on magnets or on bands as narrow as its electrons' and holes', whose masses depend strongly on the functional, and whose real carriers often hop as small polarons."}, "notes": ["A carrier's mass is the harmonic mean over directions.", "The distance to the next band is the least at one k-point, among the states within 0.1 eV of the edge.", "The moments are held in their order, which a real crystal may have lost at 300 K. Another order, even of nearly the same energy, can halve or double a heavy mass.", "Values are capped at 50 mₑ. A heavier mass is only rough, and the interpolation's noise can make it far too light.", "Coordinates of k are in the reciprocal axes of the conventional cell.", "The remaining notes are on the crystal's structure and ground state.", "r²SCAN can choose the wrong magnetic order, or give one to a crystal that really has none."], "caution": "Some of these results are doubtful; see the notes after them.", "values": {"electron_mass_mₑ": 35, "electron_masses_by_direction_mₑ": {"along b": 22, "along a": 25, "normal to the ab plane": "over 50"}, "electron_density_of_states_mass_mₑ": 20, "effective_density_of_conduction_states_at_300_K_per_cm3": 2.2e+21, "conduction_bottom_at": "zone-boundary point k = (0.5, 0.5, 0)", "distance_to_the_next_conduction_band_of_its_spin_eV": 0.46, "hole_mass_mₑ": 6.8, "hole_masses_by_direction_mₑ": {"along c": 2.3, "normal to the bc plane": "over 50", "along b": "over 50"}, "hole_density_of_states_mass_mₑ": 15, "effective_density_of_valence_states_at_300_K_per_cm3": 1.5e+21, "valence_top_at": "zone-boundary point k = (1, 0, 0)", "distance_to_the_next_valence_band_of_its_spin_eV": 0.37}, "structure": {"cell": {"a": 9.497, "b": 6.801, "c": 7.944, "beta": 114.76}, "sites": [["Sr", "4e", 0, 0.4532, 0.25], ["Ru", "4a", 0, 0, 0], ["F", "4e", 0, 0.0842, 0.25], ["F", "8f", 0.0108, 0.2898, 0.9712], ["F", "8f", 0.2261, 0.0187, 0.6158]], "relaxed_in": "r²SCAN", "starting_structure": "a calculated one from the Alexandria database"}, "ground_state": {"method": "r²SCAN", "program": "dft", "energy_above_hull_meV_per_atom": 51, "magnetic_order": "antiferromagnetic"}, "notes_on_the_results": {"notes": ["Electrons, whose edge lies at the zone-boundary point k = (0.5, 0.5, 0): 22.2 mₑ along b, 24.9 along a and 19000 normal to the ab plane, with a harmonic mean of 35.2. Their density-of-states mass, with all bands and valleys, is 19.7 mₑ. At the edge's own wavevector, the next band of its spin lies 0.61 eV higher. Among the states within 0.1 eV of the edge, that vertical distance falls to about 0.46 eV.", "Holes, whose edge lies at the zone-boundary point k = (1, 0, 0): 2.32 mₑ along c, 130 normal to the bc plane and 1100 along b, with a harmonic mean of 6.83. Their density-of-states mass, with all bands and valleys, is 15.1 mₑ. At the edge's own wavevector, the next band of its spin lies 0.53 eV lower. Among the states within 0.1 eV of the edge, that vertical distance falls to about 0.37 eV.", "The gap of these bands, 0.81 eV, is well under HSE06's, 2.67, so their edges may be other states than the real ones, or have other shapes.", "The remaining notes are on the crystal's structure and ground state.", "Without a U, the gap in r²SCAN of a compound with moments on an open d shell can be several times too narrow.", "The ground state leaves out spin–orbit coupling, which is strong on Ru, and can change or remove the moments, and with them the order and any gap."]}, "run_times": {"this_property": ["r²SCAN single point with band energies, 5 runs (14 atoms, 189 k-points, spin-polarised): from 32 s (bands at 1 k-point) to 60 s (bands at 303 k-points) on 16 vCPUs (AMD EPYC), summing to 4.0 min.", "BoltzTraP2, band interpolation and Boltzmann transport (14 atoms, 6 bands, 386 irreducible k-points): 4 s on 4 vCPUs (Intel Xeon).", "Together these used 64 vCPU-minutes."]}}